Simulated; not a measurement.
{"formula": "SrCuScS3", "space_group": "Cmcm", "property": "point defect", "of": {"defect": "La on Sr's site"}, "method": {"name": "r²SCAN supercell at one k-point, searched from several starting structures in PBEsol, corrected for its size, and set against HSE06's band edges", "program": "VASP 6.6.1, with our DFT code for the band edges and the permittivity, and pydefect 0.10.1 for the correction"}, "notes": ["Charges from +1 to −1 were calculated, in a supercell of 60 atoms whose images lie 9.7 Å apart. There, at one mean-value k-point, away from Γ, VASP relaxed ten defect structures with PBEsol, and then, with r²SCAN, the best at each charge that the defect held. A relaxation stops, often at its first step in the second functional, once it is predicted to gain under 4 meV more in the first or 8 meV in the second, and that gain is counted. One that runs out of steps may have up to 50 meV left. The size correction (after Kumagai and Oba) uses a static permittivity of 13 to 21 by axis.", "Only the nearest neighbours are listed, so longer bonds may be left out.", "The remaining notes are on the crystal's structure and ground state.", "r²SCAN puts Cu's and Ag's filled d levels too high, so such a compound's gap is typically 0.6 to 1.1 eV too narrow, and can close."], "caution": "Some of these results are doubtful; see the notes after them.", "values": {"host_band_gap_eV": 1.89, "stable_charges": [1, 0], "transition_levels": [{"charges": "+1/0", "above_valence_band_eV": 1.85, "below_conduction_band_eV": 0.03, "kind": "shallow donor"}], "formation_energy_with_fermi_level_at_valence_band_top_eV": {"+1": -0.89, "0": 0.96}, "formation_energy_with_fermi_level_in_mid_gap_eV": 0.05, "growth_for_these_energies": {"favours_the_defect": "most", "chemical_potentials_from_elements_at_0_K_eV": {"La": -4.47, "Sr": -3.69}, "in_equilibrium_with": ["elemental Cu", "solid LaScS₃ from the Materials Project"]}}, "structure": {"cell": {"a": 3.827, "b": 12.906, "c": 9.744}, "sites": [["Sr", "4c", 0, 0.2522, 0.25], ["Cu", "4c", 0, 0.5292, 0.25], ["Sc", "4a", 0, 0, 0], ["S", "4c", 0, 0.9275, 0.25], ["S", "8f", 0, 0.3679, 0.5587]], "relaxed_in": "r²SCAN", "starting_structure": "a calculated one, made by putting other elements into a structure from the Materials Project or the Crystallography Open Database and relaxing it with the learned potential PET-OMat"}, "ground_state": {"method": "r²SCAN", "program": "our DFT code", "energy_above_hull_meV_per_atom": 0, "magnetic_order": "none"}, "notes_on_the_results": {"notes": ["Aligned by the mean electrostatic potential, HSE06's valence-band top lies 0.56 eV below r²SCAN's, and its conduction-band bottom 0.16 eV above r²SCAN's, whose gap is 1.17 eV with the supercell's settings. Unless it is said below, a deep level stays put while those edges move, so its depth changes by that edge's shift.", "The level (+1/0) is shallow: no deeper state of its electron was found by a search that began in PBEsol, and a hydrogen-like model with a calculated band mass of 0.76 free-electron masses binds it by roughly 0.035 eV.", "At a charge of +1, it has 8 S at 2.93 to 3.33 Å and 3 Cu at 3.43 to 3.53 Å, where Sr had 8 S at 2.96 to 3.36 Å and 3 Cu at 3.46 to 3.57 Å.", "Where La has a partly filled d or f shell, its levels are less sure, since r²SCAN misplaces such a shell. At a charge of −1 the extra electrons spread widely from each of the search's usual starting structures that settled in PBEsol, whose conduction band lies too low. So four distorted starting structures were relaxed again at a k-point where that band lies 0.33 eV higher. None gave a settled structure with those electrons localised in the gap. A DX centre isn't ruled out.", "With the Fermi level less than 0.89 eV above the valence-band top its energy is below zero, so it would form until it had pushed the Fermi level back."], "on_the_method": {"known_error": "Twenty donors' levels were 0.15 eV from measured ones on average, but the seven deeper than 0.1 eV were 0.4 off and the worst 1.4; formation energies were 0.5 eV off for Schottky and Frenkel pairs, nearly all in halides, and a like calculation of neutral oxygen vacancies was 0.8 eV off."}}, "run_times": {"this_property": ["Our DFT code, r²SCAN single point (12 atoms, 48 k-points): 9 s on 4 vCPUs (Intel Xeon).", "Our DFT code, HSE06 single point with band energies (12 atoms, 96 k-points, bands at 1 k-point): 73 s on 16 vCPUs (AMD EPYC).", "Our DFT code, r²SCAN single point with band energies (12 atoms, 96 k-points, bands at 4 k-points): 16 s on 4 vCPUs (Intel Xeon).", "Our DFT code, r²SCAN DFPT Γ-point phonons, permittivity and Born charges with their ground state (12 atoms, 96 k-points, further k-points of its own for the field's response): 53 s on 16 vCPUs (AMD EPYC).", "pydefect, finite-size charge corrections, 9 runs: 2 to 4 s each on 4 vCPUs (Intel Xeon), summing to 21 s.", "Its runs, timed or not, include those on the perfect crystal, and any on an element, but not those behind its hull of competing phases."]}}